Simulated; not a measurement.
{"formula": "CaGaSi", "space_group": "P6_3/mmc", "property": "relaxed structure and formation energy", "method": {"name": "r²SCAN", "program": "dft", "known_error": "On alloys and other crystals with few anions or none in our tests, it missed measured formation enthalpies by 0.05 eV per atom and volumes by 1.5% on average. Its competing phases and elements may have used any of our builds. Put on one zero, their energies agreed within 0.13 meV per atom in nine of ten, but about one magnetic run in fifty ended in another state."}, "notes": ["A learned potential took the relaxation's first steps, and DFT finished it. No distortion of lower symmetry was looked for, except any that an order of spins or orbitals brings, so the crystal may be unstable against one.", "The hull is built from a list of measured and predicted phases of these elements, in the same method. Most of those were relaxed by a learned potential and then loosely by DFT, which in a few left the potential's cell as it was.", "The states at the Fermi level are averaged over about 0.1 eV.", "A label such as Ca1 counts that element's sites, in the structure's order.", "The formation energy is relative to fcc Ca, α-Ga and diamond Si."], "caution": "Some of these results are doubtful; see the notes after them.", "structure": {"cell": {"a": 4.104, "c": 17.701}, "sites": [["Ca", "2a", 0, 0, 0], ["Ca", "2b", 0, 0, 0.25], ["Ga", "4f", "1/3", "2/3", 0.1394], ["Si", "4f", "1/3", "2/3", 0.6152]], "relaxed_in": "r²SCAN", "before_relaxation": {"source": "a calculated one from the Alexandria database", "space_group": "P6_3/mmc", "cell": {"a": 4.142, "c": 17.577}, "sites": [["Ca", "2a", 0, 0, 0], ["Ca", "2b", 0, 0, 0.25], ["Ga", "4f", "1/3", "2/3", 0.1407], ["Si", "4f", "1/3", "2/3", 0.6148]]}}, "values": {"formation_energy_eV_per_atom": -0.535, "energy_above_hull_meV_per_atom": 0, "cohesive_energy_eV_per_atom": 3.73, "band_gap_eV": 0.0, "states_at_fermi_level_per_eV_per_atom": 0.39, "unenhanced_sommerfeld_coefficient_mJ_per_K2_per_mol_of_atoms": 0.93, "density_g_per_cm3": 3.55, "volume_Å3_per_atom": 21.51, "magnetic_order": "none", "dimensions_of_bonding": 3, "is_polar": false, "nearest_neighbours_Å": {"Ga–Si": 2.41, "Ca–Ga": 3.07, "Ca–Si": 3.13}, "neighbours": {"Ca1": "6 Si at 3.13 Å and 6 Ga at 3.42 Å", "Ca2": "6 Ga at 3.07 Å and 6 Si at 3.36 Å", "Ga": "3 Si at 2.41 Å and 6 Ca (3 at 3.07 and 3 at 3.42 Å)", "Si": "3 Ga at 2.41 Å and 6 Ca (3 at 3.13 and 3 at 3.36 Å)"}, "shortest_distances_of_other_pairs_Å": {"Ga–Ga": 3.92}, "lowest_mixture_of_other_formulas": [{"formula": "Ca3Ga4Si2", "space_group": "C2/m", "share_of_atoms": 0.75, "formation_energy_eV_per_atom": -0.568, "structure_is_from": "Alexandria"}, {"formula": "CaSi2", "space_group": "R-3m", "share_of_atoms": 0.25, "formation_energy_eV_per_atom": -0.431, "structure_is_from": "the Materials Project"}], "energy_above_that_mixture_meV_per_atom": -2}, "measured": ["Measured on CaGaSi (phase not stated): Sommerfeld coefficient 1.3 mJ/(K²·mol of atoms).", "Measured on CaGaSi (phase not stated): band gap 0 eV (a metal, no gap)."], "notes_on_the_results": {"notes": ["Another structure of this formula, one built by analogy with a form of CaAlSi, in space group P-6m2, lies 3 meV per atom above the crystal, which counts as a tie, and has nearly the same volume.", "The relaxed crystal is itself among the listed phases, one built by analogy with a form of CaGaGe.", "No moments survive from a start with parallel spins."]}, "run_times": {"relaxation_and_ground_state": ["The learned potential PET-MAD, first guess at the structure, which DFT may not use (12 atoms): 13 s on 4 vCPUs (AMD EPYC).", "r²SCAN single point, 4 runs (12 atoms): from 13 s (162 k-points, light settings) to 31 s (162 k-points, spin-polarised, light settings) on 4 vCPUs (Intel Xeon), summing to 1.7 min.", "r²SCAN relaxation (12 atoms, 243 k-points, 5 steps): 12 s on 16 vCPUs (Intel Xeon).", "r²SCAN single point with band energies (12 atoms, 300 k-points, bands at 96 k-points): 9 s on 16 vCPUs (AMD EPYC).", "Together these used 13 vCPU-minutes."]}}